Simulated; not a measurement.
{"formula": "LiCaAlF6", "space_group": "P-31c", "property": "relaxed structure and ground state", "method": {"name": "PBE", "program": "dft", "in_general": "The crystal is relaxed with density functional theory in a plane-wave PAW code, using PBE, a GGA functional, with spin. DFT starts from a learned potential's guess (PET-MAD or PET-OMat) where that lies near the starting structure, and from the starting structure too where the guess goes far. A few collinear magnetic orders are tried wherever a moment survives, and the relaxation keeps the starting symmetry unless such an order lowers it. All this is at 0 K, for perfectly ordered crystals, without zero-point energy, spin–orbit coupling, a Hubbard U or long-range dispersion forces."}, "values": {"volume_Å3_per_atom": 12.1, "density_g_per_cm3": 2.87, "formation_energy_eV_per_atom": -3.568, "band_gap_eV": 7.67, "least_direct_gap_eV": 7.7, "magnetic_order": "none"}, "structure": {"cell": {"a": 5.077, "c": 9.756}, "sites": [["Li", "2c", "1/3", "2/3", 0.25], ["Ca", "2b", 0, 0, 0], ["Al", "2d", "2/3", "1/3", 0.25], ["F", "12i", 0.0308, 0.3756, 0.6433]], "relaxed_in": "PBE", "starting_structure": "a measured one from the Crystallography Open Database", "before_relaxation": {"space_group": "P-31c", "cell": {"a": 5.007, "c": 9.642}, "sites": [["Li", "2c", "1/3", "2/3", 0.25], ["Ca", "2b", 0, 0, 0], ["Al", "2d", "2/3", "1/3", 0.25], ["F", "12i", 0.0311, 0.3769, 0.6434]]}}, "measured": ["Measured at an unlisted temperature: a = 5.007 Å and c = 9.642 Å (Crystallography Reports 38, 446, 1993; COD 9012618). The relaxed volume is 4.0% larger. In the measured cell, the relaxed fractional coordinates put every atom within 0.01 Å of its measured place."], "notes_on_the_results": {"notes": ["Relaxed LiCaAlF₆: space group P-31c, 18 atoms in the primitive cell, 12.10 Å³ per atom, 2.87 g/cm³", "Neighbours: Li has 6 F at 2.04 Å [LiF₆ octahedron, angles 76 to 96°]. Ca has 6 F at 2.31 Å [CaF₆ octahedron]. Al has 6 F at 1.83 Å [AlF₆ octahedron]. F has 1 Al at 1.83 Å, 1 Li at 2.04 Å and 1 Ca at 2.31 Å. The shortest Li–Al distance is 2.93 Å, Li–Ca 3.81 Å and Ca–Al 3.81 Å.", "Formation energy: −3.568 eV per atom, from bcc Li (space group Im-3m), fcc Ca (space group Fm-3m), fcc Al (space group Fm-3m) and F₂ molecules.", "Magnetism: no moments survive from a start with parallel spins.", "Band gap (PBE): 7.67 eV, indirect, from a point near k = (0.33, 0.04, 0) to Γ. The least direct gap is 7.70 eV, at Γ. Here k is in the reciprocal axes of the conventional cell."]}, "run_times": {"this_calculation": ["PBE single point, 2 runs (18 atoms): 6 s (48 k-points, spin-polarised) and 12 s (256 k-points) on 4 vCPUs.", "PBE relaxation (18 atoms, 48 k-points, 6 steps): 7 s on 4 vCPUs (AMD EPYC).", "PBE single point with band energies, 2 runs (18 atoms, 48 k-points): 10 s (bands at 15 k-points) and 13 s (bands at 51 k-points) on 4 vCPUs (Intel Xeon).", "Together these used 3.2 vCPU-minutes."]}}